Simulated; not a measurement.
{"formula": "Hf3NbAl8", "space_group": "R3m", "property": "relaxed structure and formation energy", "method": {"name": "r²SCAN", "program": "dft", "known_error": "On alloys and other crystals with few anions or none in our tests, it missed measured formation enthalpies by 0.05 eV per atom and volumes by 1.5% on average. Its competing phases and elements may have used any of our builds. Put on one zero, their energies agreed within 0.13 meV per atom in nine of ten, but about one magnetic run in fifty ended in another state."}, "notes": ["A learned potential took the relaxation's first steps, and DFT finished it. No distortion of lower symmetry was looked for, except any that an order of spins or orbitals brings, so the crystal may be unstable against one.", "The values with spin–orbit coupling rest on a further run, with no atom moved. All the others leave it out.", "The hull is built from a list of measured and predicted phases of these elements, in the same method. Most of those were relaxed by a learned potential and then loosely by DFT, which in a few left the potential's cell as it was.", "In our tests the cohesive energies of 22 transition metals missed by 0.4 eV per atom on average, and a compound carries its elements' errors in proportion.", "The states at the Fermi level are averaged over about 0.1 eV.", "A label such as Hf1 counts that element's sites, in the structure's order.", "The formation energy is relative to hcp Hf, bcc Nb and fcc Al.", "Our list of phases has no other structure of this formula, so none was compared."], "structure": {"cell": {"a": 5.218, "c": 25.581}, "sites": [["Hf", "3a", 0, 0, 0], ["Hf", "3a", 0, 0, 0.126], ["Hf", "3a", 0, 0, 0.5024], ["Nb", "3a", 0, 0, 0.6255], ["Al", "3a", 0, 0, 0.3134], ["Al", "3a", 0, 0, 0.8137], ["Al", "9b", 0.1664, 0.8336, 0.8971], ["Al", "9b", 0.1665, 0.8335, 0.3964]], "relaxed_in": "r²SCAN", "before_relaxation": {"source": "a calculated one from the Alexandria database", "space_group": "R3m", "cell": {"a": 5.243, "c": 25.673}, "sites": [["Hf", "3a", 0, 0, 0], ["Hf", "3a", 0, 0, 0.1268], ["Hf", "3a", 0, 0, 0.5022], ["Nb", "3a", 0, 0, 0.6266], ["Al", "3a", 0, 0, 0.3137], ["Al", "3a", 0, 0, 0.814], ["Al", "9b", 0.1664, 0.8336, 0.8974], ["Al", "9b", 0.1666, 0.8334, 0.3967]]}}, "values": {"formation_energy_eV_per_atom": -0.468, "energy_above_hull_meV_per_atom": 32, "cohesive_energy_eV_per_atom": 4.99, "band_gap_eV": 0.0, "states_at_fermi_level_per_eV_per_atom": 0.43, "unenhanced_sommerfeld_coefficient_mJ_per_K2_per_mol_of_atoms": 1.02, "density_g_per_cm3": 6.97, "volume_Å3_per_atom": 16.76, "magnetic_order": "none", "formation_energy_with_spin_orbit_eV_per_atom": -0.469, "band_gap_with_spin_orbit_eV": 0.0, "states_at_fermi_level_with_spin_orbit_per_eV_per_atom": 0.43, "dimensions_of_bonding": 3, "is_polar": true, "nearest_neighbours_Å": {"Al–Al": 2.6, "Hf–Al": 3.03, "Nb–Al": 3.05}, "neighbours": {"Hf1": "12 Al (3 at 3.03, 3 at 3.06 and 6 at 3.07 Å), 3 Nb at 3.19 Å and 1 Hf at 3.22 Å", "Hf2": "12 Al (3 at 3.06 and 9 at 3.07 Å) and 4 Hf (3 at 3.21 and 1 at 3.22 Å)", "Hf3": "12 Al (6 at 3.04, 3 at 3.07 and 3 at 3.10 Å), 1 Nb at 3.15 Å and 3 Hf at 3.21 Å", "Nb": "12 Al (6 at 3.05 and 6 at 3.06 Å) and 4 Hf (1 at 3.15 and 3 at 3.19 Å)", "Al1": "6 Al at 2.60 Å, 3 Hf at 3.06 Å and 3 Nb at 3.06 Å [icosahedron]", "Al2": "6 Al (3 at 2.61 and 3 at 2.62 Å) and 6 Hf (3 at 3.06 and 3 at 3.07 Å) [icosahedron]", "Al3": "6 Al (1 at 2.60 and 5 at 2.61 Å), 4 Hf (1 at 3.03, 2 at 3.04 and 1 at 3.07 Å) and 2 Nb at 3.05 Å [icosahedron]", "Al4": "6 Al (1 at 2.60, 4 at 2.61 and 1 at 2.62 Å), 1 Nb at 3.06 Å and 5 Hf (4 at 3.07 and 1 at 3.10 Å) [icosahedron]"}, "lowest_mixture_of_other_formulas": [{"formula": "HfAl2", "space_group": "P6_3/mmc", "share_of_atoms": 0.679, "formation_energy_eV_per_atom": -0.512, "structure_is_from": "the Materials Project"}, {"formula": "NbAl3", "space_group": "I4/mmm", "share_of_atoms": 0.238, "formation_energy_eV_per_atom": -0.481, "structure_is_from": "the Materials Project"}, {"formula": "Hf2Nb2Al3", "space_group": "P6/mmm", "share_of_atoms": 0.083, "formation_energy_eV_per_atom": -0.462, "structure_is_by_analogy": true}], "energy_above_that_mixture_meV_per_atom": 32}, "notes_on_the_results": {"notes": ["No lower state came from starting with parallel or opposed spins."]}, "run_times": {"relaxation_and_ground_state": ["The learned potential PET-MAD, first guess at the structure, which DFT may not use (12 atoms): 9 s on 4 vCPUs (AMD EPYC).", "r²SCAN single point, 7 runs (12 atoms): from 12 s (200 k-points, light settings) to 25 s (500 k-points) on 4 vCPUs (AMD EPYC), summing to 2.2 min.", "r²SCAN single point, 3 runs (24 atoms, spin-polarised, light settings): from 15 s (98 k-points) to 26 s (100 k-points) on 16 vCPUs (AMD EPYC), summing to 66 s.", "r²SCAN relaxation (12 atoms, 196 k-points, 6 steps): 10 s on 16 vCPUs (AMD EPYC).", "r²SCAN single point with band energies (12 atoms, 256 k-points, bands at 150 k-points): 12 s on 16 vCPUs (AMD EPYC).", "r²SCAN single point with density of states (12 atoms, 108 k-points, 864-point k-mesh for the density of states): 11 s on 16 vCPUs (AMD EPYC).", "r²SCAN+SOC single point with density of states (12 atoms, 108 k-points, 864-point k-mesh for the density of states): 31 s on 16 vCPUs (AMD EPYC).", "Together these used 44 vCPU-minutes."]}}